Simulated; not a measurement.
{"formula": "SrGdF5", "space_group": "C2/c", "property": "lattice thermal conductivity", "of": {"temperature_K": 300}, "method": {"name": "harmonic phonons by finite displacements in r²SCAN", "program": "Our DFT code for the forces and phonopy 4.13 for the interpolation, with our own scripts for the force constants and sums", "known_error": "In our tests of r²SCAN, 11 of 136 crystals with a measured structure had an imaginary mode, and in 7 crystals whose lowest mode was at 20i to 73i cm⁻¹, VASP's lay within 9 cm⁻¹ of it."}, "notes": ["Wavevectors q are in the reciprocal axes of the conventional cell. After ≡ comes the shortest equivalent one.", "The remaining notes are on the crystal's structure and ground state.", "The gap of a halide in r²SCAN is typically 25 to 35% too narrow, by our tests.", "r²SCAN can choose the wrong magnetic order, or give one to a crystal that really has none."], "caution": "The crystal's structure or ground state is in some doubt; see the notes after the results.", "values": {"conductivity_W_per_m_K": null}, "structure": {"cell": {"a": 4.321, "b": 15.826, "c": 5.734, "beta": 93.15}, "sites": [["Sr", "4e", 0, 0.1779, 0.25], ["Gd", "4e", 0, 0.4233, 0.25], ["F", "4e", 0, 0.8732, 0.25], ["F", "8f", 0.0073, 0.3091, -0.002], ["F", "8f", 0.2381, 0.4602, 0.6053]], "relaxed_in": "r²SCAN", "starting_structure": "a calculated one, made by putting other elements into a structure from the Materials Project or the Crystallography Open Database and relaxing it with the learned potential PET-OMat"}, "ground_state": {"method": "r²SCAN", "program": "our DFT code", "energy_above_hull_meV_per_atom": 11, "magnetic_order": "antiferromagnetic", "kind_of_order_is_decided_in_this_method": false}, "notes_on_the_results": {"notes": ["No conductivity was calculated, since the Boltzmann equation needs every phonon to be real.", "There are imaginary modes at 1 of the 6 wavevectors that were calculated. The lowest calculated mode is 29i cm⁻¹ at the zone-boundary point q = (1, 0, 0) ≡ (0, 1, 0). It has 49% of its kinetic energy on Sr, 35% on F and 16% on Gd. F moves furthest. So the crystal would distort at 0 K, unless zero-point motion prevents it. Heat can make such a structure stable, which harmonic phonons can't show.", "The remaining notes are on the crystal's structure and ground state.", "The magnetic order is undecided, since the lowest states are too close to rank with confidence.", "The gap depends on the order: in r²SCAN and on the same k-points, another state, with a net moment of 7.0 μB per formula unit, has a gap that is 0.09 eV narrower."]}, "run_times": {"this_property": ["Our DFT code, r²SCAN single point, 25 runs (14 atoms, 48 k-points, spin-polarised): 36 s to 4.0 min each on 4 vCPUs (Intel Xeon), summing to 36 min.", "Our DFT code, r²SCAN single point, 76 runs (28 atoms, 24 k-points, spin-polarised): 17 to 64 s each on 16 vCPUs, summing to 40 min.", "Our DFT code, PBEsol single point (14 atoms, 48 k-points, spin-polarised): 24 s on 4 vCPUs (Intel Xeon).", "Our DFT code, PBEsol single point (14 atoms, 216 k-points, spin-polarised): 22 s on 16 vCPUs (Intel Xeon).", "Our DFT code, PBEsol relaxation (14 atoms, 48 k-points, spin-polarised, 6 steps): 8 s on 16 vCPUs (AMD EPYC).", "Our DFT code, PBEsol single point with band energies, 2 runs (14 atoms, 216 k-points, spin-polarised): 29 s (bands at 15 k-points) and 34 s (bands at 95 k-points) on 16 vCPUs (Intel Xeon).", "Our DFT code, PBEsol DFPT permittivity and Born charges with their ground state (14 atoms, 48 k-points, further k-points of its own for the field's response, spin-polarised): 47 s on 16 vCPUs (Intel Xeon).", "phonopy, phonon spectrum and thermal properties from given force constants (14 atoms): 5 s on 4 vCPUs (AMD EPYC).", "phonopy, phonon density of states from given force constants (14 atoms): 3 s on 4 vCPUs (AMD EPYC).", "Together these used 14 vCPU-hours."]}}